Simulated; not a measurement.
{"formula": "BaScOsO6", "space_group": "P312", "property": "band gap", "method": {"name": "HSE06, without phonons or spin–orbit coupling", "program": "dft", "known_error": "In our one test on a magnet of a 4d or 5d metal HSE06's gap was about 2 eV wider than the measured one, and in 44 magnetic insulators of 3d metals it missed by 0.7 eV on average."}, "notes": ["The least direct gap is taken within one spin.", "HSE06's band edges were sought on its k-mesh, at points where the ground state's bands lie at or near their edges, and where its own levels pointed to a narrower gap. So a place that symmetry doesn't fix is usually taken from those bands, and is only rough.", "HSE06 with spin–orbit coupling isn't set up here for magnets.", "Spin–orbit coupling, which is left out, may change this gap.", "An atomic sphere holds only a third to three quarters of a 4d or 5d ion's spin.", "Coordinates of k are in the reciprocal axes of the conventional cell.", "The remaining notes are on the crystal's structure and ground state.", "Without a U, r²SCAN can turn an insulating oxide or halide with moments into a metal.", "The magnetic orders were compared without spin–orbit coupling, which is strong on Os, and can change which is lowest.", "r²SCAN can give a metal moments that are too large, or that the real one lacks, and can choose the wrong order."], "caution": "Some of these results are doubtful; see the notes after them.", "values": {"band_gap_eV": 1.0, "gap_type": "indirect", "valence_top_at": "near k = (0.33, 0.33, 0.45)", "conduction_bottom_at": "near k = (0.33, 0.33, 0.17)", "least_direct_gap_eV": 1.1, "least_direct_gap_at": "near k = (0.33, 0.33, 0.32)", "band_gap_with_spin_orbit_eV": null, "sizes_of_the_largest_moments_within_atomic_spheres_μB": {"Os": 0.44}}, "structure": {"cell": {"a": 5.348, "c": 5.632}, "sites": [["Ba", "1a", 0, 0, 0], ["Sc", "1d", "1/3", "2/3", 0.5], ["Os", "1f", "2/3", "1/3", 0.5], ["O", "6l", 0.3997, 0.028, 0.6924]], "relaxed_in": "r²SCAN", "starting_structure": "a calculated one from the Alexandria database"}, "ground_state": {"method": "r²SCAN", "program": "dft", "energy_above_hull_meV_per_atom": 53, "band_gap_eV": 0.0, "band_gap_with_spin_orbit_eV": 0.0, "magnetic_order": "ferromagnetic", "kind_of_order_is_decided_in_this_method": false}, "notes_on_the_results": {"notes": ["Both edges belong to the majority spin.", "HSE06 can hold up moments and open a false gap in a compound of a 4d or 5d metal that is really a metal, as many ruthenates and molybdates are.", "The structure was relaxed as a metal's, since r²SCAN leaves it no gap.", "The remaining notes are on the crystal's structure and ground state.", "The magnetic order is undecided, since the lowest states are too close to rank with confidence.", "The Os ions lie on a symmetry axis and, by a rough count from the net moment, may have their d level partly filled. Uniform strains that split it led to no clearly lower state, but no run started from a Jahn–Teller distortion that alternates from ion to ion. So r²SCAN could have missed a gap that needs such a distortion, or an order of the orbitals or charges."]}, "run_times": {"this_property": ["HSE06 single point with band energies, 3 runs (9 atoms, 5×5×5 k-mesh, spin-polarised): from 69 s (bands at 11 k-points) to 98 s (bands at 12 k-points) on 16 vCPUs (Intel Xeon), summing to 4.3 min."]}}